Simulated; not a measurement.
{"formula": "HfV4Mo", "space_group": "F-43m", "property": "relaxed structure and formation energy", "method": {"name": "r²SCAN", "program": "dft", "known_error": "On alloys and other crystals with few anions or none in our tests, it missed measured formation enthalpies by 0.05 eV per atom and volumes by 1.5% on average. Its competing phases and elements may have used any of our builds. Put on one zero, their energies agreed within 0.13 meV per atom in nine of ten, but about one magnetic run in fifty ended in another state."}, "notes": ["A learned potential took the relaxation's first steps, and DFT finished it. No distortion of lower symmetry was looked for, except any that an order of spins or orbitals brings, so the crystal may be unstable against one.", "The values with spin–orbit coupling rest on a further run, with no atom moved and the spins started along c. All the others leave it out.", "The hull is built from a list of measured and predicted phases of these elements, in the same method. Most of those were relaxed by a learned potential and then loosely by DFT, which in a few left the potential's cell as it was.", "In our tests the cohesive energies of 22 transition metals missed by 0.4 eV per atom on average, and a compound carries its elements' errors in proportion.", "The states at the Fermi level are averaged over about 0.1 eV.", "The formation energy is relative to hcp Hf, bcc V and bcc Mo.", "Our list of phases has no other structure of this formula, so none was compared."], "caution": "Some of these results are doubtful; see the notes after them.", "values": {"formation_energy_eV_per_atom": -0.017, "energy_above_hull_meV_per_atom": 60, "cohesive_energy_eV_per_atom": 5.13, "band_gap_eV": 0.0, "states_at_fermi_level_per_eV_per_atom": 1.67, "unenhanced_sommerfeld_coefficient_mJ_per_K2_per_mol_of_atoms": 3.94, "density_g_per_cm3": 8.79, "volume_Å3_per_atom": 15.06, "magnetic_order": "ferromagnetic", "kind_of_order_is_decided_in_this_method": false, "net_moment_μB_per_formula_unit": 0.41, "formation_energy_with_spin_orbit_eV_per_atom": -0.021, "band_gap_with_spin_orbit_eV": 0.0, "dimensions_of_bonding": 3, "is_polar": false, "nearest_neighbours_Å": {"V–V": 2.51, "Hf–V": 2.95, "V–Mo": 2.95}, "neighbours": {"Hf": "12 V at 2.95 Å and 4 Mo at 3.08 Å", "V": "6 V (3 at 2.51 and 3 at 2.53 Å), 3 Hf at 2.95 Å and 3 Mo at 2.95 Å [icosahedron]", "Mo": "12 V at 2.95 Å and 4 Hf at 3.08 Å"}, "lowest_mixture_of_other_formulas": [{"formula": "V14Mo", "space_group": "P-1", "share_of_atoms": 0.577, "formation_energy_eV_per_atom": -0.04, "structure_is_from": "our own calculations"}, {"formula": "HfVMo", "space_group": "Imma", "share_of_atoms": 0.385, "formation_energy_eV_per_atom": -0.141, "structure_is_by_analogy": true}, {"formula": "Hf", "share_of_atoms": 0.038}], "energy_above_that_mixture_meV_per_atom": 60}, "structure": {"cell": {"a": 7.123}, "sites": [["Hf", "4a", 0, 0, 0], ["V", "16e", 0.6254, 0.6254, 0.6254], ["Mo", "4c", 0.25, 0.25, 0.25]], "relaxed_in": "r²SCAN", "before_relaxation": {"source": "a calculated one from the Alexandria database", "space_group": "F-43m", "cell": {"a": 7.157}, "sites": [["Hf", "4a", 0, 0, 0], ["V", "16e", 0.6253, 0.6253, 0.6253], ["Mo", "4c", 0.25, 0.25, 0.25]]}}, "notes_on_the_results": {"notes": ["Its moments are too faint for the states to be ranked, so the kind of order isn't decided.", "DFT often gives a metal weak moments that the real one lacks, so this one's may not be real.", "Its states at the Fermi level have no value with spin–orbit coupling, since the ground state and the further runs with it and without it don't all have the same net moment, which may or may not be the coupling's doing."]}, "run_times": {"relaxation_and_ground_state": ["The learned potential PET-OMat, first guess at the structure, which DFT may not use (6 atoms): 9 s on 4 vCPUs (AMD EPYC).", "r²SCAN single point, 11 runs: from 5 s (6 atoms, 7×7×7 k-mesh, light settings) to 2.1 min (12 atoms, 216 k-points, spin-polarised, light settings) on 4 vCPUs (AMD EPYC), summing to 7.2 min.", "r²SCAN relaxation (6 atoms, 432 k-points, spin-polarised, 4 steps): 19 s on 4 vCPUs (AMD EPYC).", "r²SCAN single point with band energies (6 atoms, 1,024 k-points, bands at 96 k-points, spin-polarised): 33 s on 4 vCPUs (AMD EPYC).", "r²SCAN single point with density of states (6 atoms, 6×6×6 k-mesh, 12×12×12 k-mesh for the density of states, spin-polarised): 19 s on 4 vCPUs (AMD EPYC).", "r²SCAN+SOC single point with density of states (6 atoms, 6×6×6 k-mesh, 12×12×12 k-mesh for the density of states): 27 s on 16 vCPUs (AMD EPYC).", "Together these used 41 vCPU-minutes."]}}